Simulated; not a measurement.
{"formula": "ZnMn2GaO6", "space_group": "P1", "property": "effective masses", "method": {"name": "r²SCAN+U without spin–orbit coupling or phonons, as the bare bands' conductivity masses, averaged over each edge's carriers at 300 K", "program": "The DFT code and BoltzTraP2 26.3.1", "known_error": "We have no test on magnets, whose masses depend strongly on the functional and the U."}, "notes": ["A carrier's mass is the harmonic mean over directions.", "The distance to the next band is the least at one k-point, among the states within 0.1 eV of the edge.", "A density-of-states mass is that of one band with both spins which would hold as many carriers.", "The moments are held in their order, which a real crystal may have lost at 300 K. Another order, even of nearly the same energy, can halve or double a heavy mass.", "These masses can depend strongly on the U, and with the same U two codes differed by a quarter in one of our tests. Real carriers in such a crystal may hop as small polarons, which are left out.", "Coordinates of k are in the reciprocal axes of the conventional cell.", "The remaining notes are on the crystal's structure and ground state.", "In our tests on oxides, the gap in r²SCAN with a U missed measured ones by 0.5 eV on average, and was about as often too wide as too narrow.", "r²SCAN+U can choose the wrong magnetic order, or give one to a crystal that really has none."], "caution": "Some of these results are doubtful; see the notes after them.", "structure": {"cell": {"a": 4.926, "b": 5.023, "c": 5.25, "alpha": 116.25, "beta": 89.98, "gamma": 118.61}, "sites": [["Zn", "1a", 0, 0, 0], ["Mn", "1a", 0.2701, 0.5363, 0.8354], ["Mn", "1a", 0.7782, 0.5542, 0.3584], ["Ga", "1a", 0.4775, 0.9546, 0.4499], ["O", "1a", 0.0602, 0.7175, 0.1374], ["O", "1a", 0.1692, 0.7248, 0.6263], ["O", "1a", 0.4066, 0.4644, 0.1389], ["O", "1a", 0.5422, 0.4151, 0.6179], ["O", "1a", 0.6732, 0.0879, 0.1572], ["O", "1a", 0.8593, 0.0189, 0.6206]], "relaxed_in": "r²SCAN+U (U = 1.7 eV on Mn)", "starting_structure": "a calculated one from the Alexandria database"}, "values": {"electron_mass_mₑ": 1.2, "electron_masses_by_direction_mₑ": {"at 13° from [10−1]": 0.75, "at 11° from [1−11]": 0.98, "at 13° from the normal to the ac plane": 6.8}, "electron_density_of_states_mass_mₑ": 1.1, "effective_density_of_conduction_states_at_300_K_per_cm3": 3e+19, "conduction_bottom_at": "zone-boundary point k = (0, 0.5, 0)", "distance_to_the_next_conduction_band_of_its_spin_eV": 1.18, "distance_to_the_conduction_bottom_of_the_other_spin_eV": 2.0, "hole_mass_mₑ": 1.1, "hole_masses_by_direction_mₑ": {"at 19° from the normal to the ac plane": 0.62, "at 10° from [1−10]": 1.3, "at 20° from [10−1]": 4.1}, "hole_density_of_states_mass_mₑ": 0.91, "effective_density_of_valence_states_at_300_K_per_cm3": 2.2e+19, "valence_top_at": "zone-boundary point k = (0, 0.5, −0.5)", "distance_to_the_next_valence_band_of_its_spin_eV": 1.19, "distance_to_the_valence_top_of_the_other_spin_eV": 1.19}, "ground_state": {"method": "r²SCAN+U", "program": "dft", "energy_above_hull_meV_per_atom": 56, "magnetic_order": "ferromagnetic"}, "notes_on_the_results": {"notes": ["The gap of these bands, 0.10 eV, is well under HSE06's, 1.25, but HSE06 can overstate the gaps of such compounds, so either may be the nearer.", "The real crystal may be a metal, without these band edges.", "The remaining notes are on the crystal's structure and ground state.", "The gap depends on the magnetic order: on the k-points of the final runs in r²SCAN+U, an order with opposed spins at +9.2 meV per Mn has a gap about 0.5 eV wider than the given order's."]}, "run_times": {"this_property": ["r²SCAN+U single point with band energies, 5 runs (10 atoms, 384 k-points, spin-polarised): from 26 s (bands at 320 k-points) to 41 s (bands at 290 k-points) on 16 vCPUs (AMD EPYC), summing to 2.6 min.", "BoltzTraP2, band interpolation and Boltzmann transport (10 atoms, 2 bands, 822 irreducible k-points): 31 s on 4 vCPUs (AMD EPYC).", "Together these used 44 vCPU-minutes."]}}